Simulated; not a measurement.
{"formula": "CaSnO3", "space_group": "P2_1/c", "property": "Bader charges", "method": {"name": "r²SCAN, with Bader's analysis of the density", "program": "our DFT code", "known_error": "In our tests on over 100 crystals, our DFT code's and VASP's mean charges of an element differed by 0.01 e in the median, and by about 0.3 e at most, in perchlorates, where our DFT code's match a calculation with all the electrons."}, "notes": ["A Bader charge is not an oxidation state: in a salt it's usually smaller, and in an alloy it also counts how the atoms share the space.", "Our own script averages the atoms' charges, and gives any maximum of the density on a bond between two like atoms of a non-metal or metalloid to those atoms.", "The values leave out spin–orbit coupling.", "The remaining notes are on the crystal's structure and ground state.", "The gap in r²SCAN is typically 20 to 30% too narrow, by our tests."], "values": {"mean_charges_e": {"Ca": 1.6, "Sn": 2.53, "O": -1.38}, "mean_basin_volumes_Å3": {"Ca": 12.3, "Sn": 10.1, "O": 14.0}}, "structure": {"cell": {"a": 6.433, "b": 5.499, "c": 7.324, "beta": 95.78}, "sites": [["Ca", "4e", 0.1122, 0.2317, 0.1638], ["Sn", "4e", 0.406, 0.7376, 0.0757], ["O", "4e", 0.1118, 0.68, 0.6114], ["O", "4e", 0.3054, 0.0868, 0.4498], ["O", "4e", 0.4322, 0.5606, 0.3319]], "relaxed_in": "r²SCAN", "starting_structure": "a calculated one from the Alexandria database"}, "ground_state": {"method": "r²SCAN", "program": "our DFT code", "energy_above_hull_meV_per_atom": 52, "magnetic_order": "none"}, "notes_on_the_results": {"notes": ["The remaining notes are on the crystal's structure and ground state.", "The crystal lies 52 meV per atom above another structure of this formula, a measured one (COD 9015404) in space group Pnma."]}, "run_times": {"this_property": ["Our DFT code, r²SCAN single point with Bader charges (20 atoms, 150 k-points): 11 s on 16 vCPUs (AMD EPYC)."]}}